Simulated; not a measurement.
{"formula": "TmAl3C3", "space_group": "P6_3/mmc", "property": "electric field gradients and quadrupole couplings", "method": {"name": "r²SCAN", "program": "our DFT code", "known_error": "In our tests on 74 crystals, 83 quadrupole couplings of various elements lay typically 10% from the measured ones, and within 25% four times in five, though small ones can be far off."}, "notes": ["The gradients are for atoms at rest. Vzz is the tensor's principal value of largest size. A coupling is the size of eQVzz/h, for the isotope's tabulated quadrupole moment Q (Stone, IAEA, INDC(NDS)-0833, 2021). A site's number counts its element's sites in the structure's order.", "Any hyperfine field from the 4f moments of Tm is left out.", "The remaining notes are on the crystal's structure and ground state.", "Tm is calculated as trivalent, with its 4f electrons held in the core, so their moment and levels are left out. Its PAW file is pslibrary's, regenerated with an added f projector that was set by agreement with VASP.", "Tm's empty 4f level may really lie below the conduction band, and narrow the gap."], "caution": "The crystal's structure or ground state is in some doubt; see the notes after the results.", "structure": {"cell": {"a": 3.398, "c": 17.126}, "sites": [["Tm", "2a", 0, 0, 0], ["Al", "2c", "1/3", "2/3", 0.25], ["Al", "4f", "1/3", "2/3", 0.6329], ["C", "2d", "1/3", "2/3", 0.75], ["C", "4f", "1/3", "2/3", 0.0913]], "relaxed_in": "r²SCAN", "starting_structure": "a calculated one from the Materials Project"}, "values": {"sites": {"Tm": {"Vzz_1e21_V_per_m2": null}, "Al1": {"Vzz_1e21_V_per_m2": 6.84, "asymmetry": 0.0, "Vzz_axis": "along c", "isotope": "27Al", "quadrupole_coupling_size_MHz": 24.3, "highest_NQR_line_MHz": 7.28}, "Al2": {"Vzz_1e21_V_per_m2": -0.68, "asymmetry": 0.0, "Vzz_axis": "along c (towards a neighbouring C)", "isotope": "27Al", "quadrupole_coupling_size_MHz": 2.41, "highest_NQR_line_MHz": 0.724}, "C1": {"Vzz_1e21_V_per_m2": 0.78, "asymmetry": 0.0}, "C2": {"Vzz_1e21_V_per_m2": 0.093, "asymmetry": 0.0}}}, "ground_state": {"method": "r²SCAN", "program": "our DFT code", "energy_above_hull_meV_per_atom": 0, "magnetic_order_without_4f_moments": "none"}, "notes_on_the_results": {"notes": ["In 10²¹ V/m², Vzz comes out as −3.49 (asymmetry 0.00) at Tm. That isn't given as a value, since the 4f electrons are frozen as a round shell, which leaves out their own gradient.", "By Löwdin's projections, Al1's p orbital along the axis of Vzz holds 0.43 electrons, and the two across it 0.52 each on average; Al2's p orbital along the axis of Vzz holds 0.56 electrons, and the two across it 0.54 each on average. These counts move charge from anions to cations, so they compare only between sites with like neighbours, and to about 0.03 electron. In our tests an imbalance of under 0.2 electron followed the gradient poorly.", "The remaining notes are on the crystal's structure and ground state.", "In r²SCAN, a gap as narrow as this crystal's is often half the real one, or less."]}, "run_times": {"this_property": ["Our DFT code, r²SCAN single point with electric field gradients (14 atoms, 363 k-points): 7 s on 4 vCPUs (AMD EPYC).", "Our DFT code, r²SCAN single point (14 atoms, 363 k-points): 9 s on 4 vCPUs (AMD EPYC).", "Together these used 64 vCPU-seconds."]}}